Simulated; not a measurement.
{"formula": "Ag2CuSb", "space_group": "P4/mmm", "property": "electric field gradients and quadrupole couplings", "method": {"name": "r²SCAN", "program": "dft", "known_error": "In our tests on 74 crystals, 83 quadrupole couplings of various elements lay typically 10% from the measured ones, and within 25% four times in five, though small ones can be far off."}, "notes": ["The gradients are for atoms at rest. Vzz is the tensor's principal value of largest size. A coupling is the size of eQVzz/h, for the isotope's tabulated quadrupole moment Q (Stone, IAEA, INDC(NDS)-0833, 2021).", "Spin–orbit coupling is left out, which can move the gradients at and beside Sb. In our tests it moved some heavy elements' by next to nothing, and Bi's in Bi₂Se₃ by over half."], "caution": "Some of these results are doubtful; see the notes after them.", "values": {"sites": {"Ag": {"Vzz_1e21_V_per_m2": -1.35, "asymmetry": 0.21}, "Cu": {"Vzz_1e21_V_per_m2": -0.61, "asymmetry": 0.0, "Vzz_axis": "along c", "isotope": "63Cu", "quadrupole_coupling_size_MHz": 3.27, "highest_NQR_line_MHz": 1.63}, "Sb": {"Vzz_1e21_V_per_m2": 3.6, "asymmetry": 0.0, "isotope": "121Sb", "quadrupole_coupling_size_MHz": 47.3, "highest_NQR_line_MHz": 14.2}}}, "structure": {"cell": {"a": 4.056, "c": 4.322}, "sites": [["Ag", "2e", 0, 0.5, 0.5], ["Cu", "1a", 0, 0, 0], ["Sb", "1c", 0.5, 0.5, 0]], "relaxed_in": "r²SCAN", "starting_structure": "a calculated one from the Alexandria database"}, "ground_state": {"method": "r²SCAN", "program": "dft", "energy_above_hull_meV_per_atom": 131, "magnetic_order": "none"}, "notes_on_the_results": {"notes": ["At Cu, a coarser mesh of k-points changes the gradient by 5%.", "By Löwdin's projections, Cu's d orbitals hold 9.81 electrons, and dxy + dx²−y² − (dxz + dyz)/2 − dz² is −0.03, with z along the axis of Vzz. These counts move charge from anions to cations, so they compare only between sites with like neighbours, and to about 0.03 electron. A positive imbalance makes Vzz more positive, but uneven p orbitals, which aren't counted, often outweigh it.", "At Ag and Sb, a coarser mesh of k-points may change the gradient by up to a quarter, or by 0.04 × 10²¹ V/m² where it is small."]}, "run_times": {"this_property": ["r²SCAN single point with electric field gradients (4 atoms, 14,112 k-points): 30 s on 16 vCPUs (Intel Xeon).", "r²SCAN single point with electric field gradients (4 atoms, 5,200 k-points): 19 s on 4 vCPUs (AMD EPYC).", "r²SCAN single point (4 atoms, 2,816 k-points): 45 s on 4 vCPUs (Intel Xeon).", "Together these used 12 vCPU-minutes."]}}